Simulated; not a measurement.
{"formula": "SrFe3O(PO4)3", "space_group": "P2_1/m", "property": "infrared spectrum", "method": {"name": "r²SCAN+U (U = 2.5 eV on Fe), from the harmonic vibrations at Γ and the Born charges, with those charges from Berry phases, and with the electronic permittivity in HSE06", "program": "dft", "known_error": "In our tests of r²SCAN on 200 measured infrared and Raman lines of 41 crystals, half of the frequencies were within 1.6% and nine in ten within 7%, soft ones worst, but no intensity was compared with a measurement; none of those tests was on a magnet."}, "notes": ["In our tests HSE06's electronic permittivity was 5% below the measured one in MnO, and 7 to 25% below PBEsol+U's in four oxides.", "By symmetry, the optical modes are 35Ag + 22Bg, seen in Raman spectra alone; and 24Au + 36Bu, seen in infrared spectra alone.", "Only a few kinds of bond are examined in naming a mode's motion, so it may also stretch others.", "The lines are at their harmonic, transverse frequencies. Stability away from Γ wasn't calculated. Intensities are areas, averaged over directions and for a mole of the formula as it's written. A relative one has the largest as 100, and is null where symmetry forbids the line. Brackets give the direction of the field that is absorbed. Only the main shares of the kinetic energy are given.", "The remaining notes are on the crystal's structure and ground state.", "In our tests on oxides, the gap in r²SCAN with a U missed measured ones by 0.5 eV on average, and was about as often too wide as too narrow.", "r²SCAN+U can choose the wrong magnetic order, or give one to a crystal that really has none."], "caution": "Some of these results are doubtful; see the notes after them.", "structure": {"cell": {"a": 7.594, "b": 6.377, "c": 10.347, "beta": 99.67}, "sites": [["Sr", "2e", 0.3326, 0.25, 0.7983], ["Fe", "2a", 0, 0, 0], ["Fe", "2e", 0.3474, 0.25, 0.1974], ["Fe", "2e", 0.7883, 0.25, 0.44], ["P", "2e", 0.2156, 0.25, 0.4807], ["P", "2e", 0.6857, 0.25, 0.1148], ["P", "2e", 0.7453, 0.25, 0.7626], ["O", "2e", 0.0236, 0.25, 0.4042], ["O", "2e", 0.1228, 0.25, 0.0904], ["O", "2e", 0.3475, 0.25, 0.3861], ["O", "2e", 0.494, 0.25, 0.0395], ["O", "2e", 0.6497, 0.25, 0.2584], ["O", "2e", 0.7973, 0.25, 0.6271], ["O", "2e", 0.9215, 0.25, 0.8662], ["O", "4f", 0.2097, 0.5527, 0.9097], ["O", "4f", 0.2467, 0.0594, 0.5745], ["O", "4f", 0.3686, 0.5613, 0.2119]], "relaxed_in": "r²SCAN+U (U = 2.5 eV on Fe)", "starting_structure": "a measured one from the Crystallography Open Database"}, "values": {"infrared_active_lines": 60, "strongest_line_cm-1": 1062, "its_intensity_km_per_mol": 1880, "total_intensity_km_per_mol": 18536, "highest_polar_longitudinal_frequency_cm-1": 1234, "lines": [{"frequency_cm-1": 64, "symmetry": "Bg", "relative_intensity": null, "raman_active": true, "kinetic_energy": "O 92%", "motion": "turns PO₄ groups"}, {"frequency_cm-1": 80, "symmetry": "Bu (⊥ b)", "relative_intensity": 0, "raman_active": false, "kinetic_energy": "O 42%, Fe 31%, P 19%"}, {"frequency_cm-1": 81, "symmetry": "Au (∥ b)", "relative_intensity": 2, "raman_active": false, "kinetic_energy": "O 43%, Sr 35%"}, {"frequency_cm-1": 87, "symmetry": "Bg", "relative_intensity": null, "raman_active": true, "kinetic_energy": "Sr 63%, O 29%"}, {"frequency_cm-1": 89, "symmetry": "Ag", "relative_intensity": null, "raman_active": true, "kinetic_energy": "O 35%, Sr 35%, Fe 17%"}, {"frequency_cm-1": 110, "symmetry": "Au (∥ b)", "relative_intensity": 0, "raman_active": false, "kinetic_energy": "O 68%, Fe 31%", "motion": "turns PO₄ groups"}, {"frequency_cm-1": 111, "symmetry": "Bg", "relative_intensity": null, "raman_active": true, "kinetic_energy": "O 53%, Fe 29%, P 17%"}, {"frequency_cm-1": 111, "symmetry": "Ag", "relative_intensity": null, "raman_active": true, "kinetic_energy": "O 46%, Sr 36%"}, {"frequency_cm-1": 116, "symmetry": "Ag", "relative_intensity": null, "raman_active": true, "kinetic_energy": "Sr 51%, O 28%"}, {"frequency_cm-1": 124, "symmetry": "Ag", "relative_intensity": null, "raman_active": true, "kinetic_energy": "O 48%, Sr 20%, Fe 18%"}, {"frequency_cm-1": 124, "symmetry": "Bu (⊥ b)", "relative_intensity": 0, "raman_active": false, "kinetic_energy": "Sr 60%, Fe 17%, O 16%"}, {"frequency_cm-1": 126, "symmetry": "Au (∥ b)", "relative_intensity": 0, "raman_active": false, "kinetic_energy": "O 35%, Fe 34%, Sr 25%"}, {"frequency_cm-1": 129, "symmetry": "Bu (⊥ b)", "relative_intensity": 0, "raman_active": false, "kinetic_energy": "O 47%, Sr 23%, Fe 23%"}, {"frequency_cm-1": 133, "symmetry": "Bg", "relative_intensity": null, "raman_active": true, "kinetic_energy": "O 68%, P 17%"}, {"frequency_cm-1": 141, "symmetry": "Au (∥ b)", "relative_intensity": 0, "raman_active": false, "kinetic_energy": "Fe 92%"}, {"frequency_cm-1": 148, "symmetry": "Au (∥ b)", "relative_intensity": 8, "raman_active": false, "kinetic_energy": "Fe 53%, O 34%"}, {"frequency_cm-1": 149, "symmetry": "Bu (⊥ b)", "relative_intensity": 2, "raman_active": false, "kinetic_energy": "O 56%, Sr 25%"}, {"frequency_cm-1": 154, "symmetry": "Bg", "relative_intensity": null, "raman_active": true, "kinetic_energy": "Fe 43%, O 39%"}, {"frequency_cm-1": 154, "symmetry": "Ag", "relative_intensity": null, "raman_active": true, "kinetic_energy": "O 50%, Fe 25%, P 22%", "motion": "shifts PO₄ groups"}, {"frequency_cm-1": 163, "symmetry": "Bu (⊥ b)", "relative_intensity": 3, "raman_active": false, "kinetic_energy": "O 38%, Sr 31%, Fe 20%"}, {"frequency_cm-1": 169, "symmetry": "Ag", "relative_intensity": null, "raman_active": true, "kinetic_energy": "O 69%"}, {"frequency_cm-1": 176, "symmetry": "Au (∥ b)", "relative_intensity": 0, "raman_active": false, "kinetic_energy": "Fe 46%, O 37%, P 16%"}, {"frequency_cm-1": 177, "symmetry": "Ag", "relative_intensity": null, "raman_active": true, "kinetic_energy": "O 46%, Fe 28%, P 16%"}, {"frequency_cm-1": 181, "symmetry": "Bg", "relative_intensity": null, "raman_active": true, "kinetic_energy": "O 87%", "motion": "turns PO₄ groups"}, {"frequency_cm-1": 185, "symmetry": "Au (∥ b)", "relative_intensity": 5, "raman_active": false, "kinetic_energy": "O 75%, Fe 20%", "motion": "turns PO₄ groups"}, {"frequency_cm-1": 193, "symmetry": "Bu (⊥ b)", "relative_intensity": 5, "raman_active": false, "kinetic_energy": "O 60%, Fe 23%"}, {"frequency_cm-1": 199, "symmetry": "Bu (⊥ b)", "relative_intensity": 0, "raman_active": false, "kinetic_energy": "O 60%, Fe 30%"}, {"frequency_cm-1": 201, "symmetry": "Ag", "relative_intensity": null, "raman_active": true, "kinetic_energy": "O 51%, Fe 22%"}, {"frequency_cm-1": 203, "symmetry": "Ag", "relative_intensity": null, "raman_active": true, "kinetic_energy": "O 66%"}, {"frequency_cm-1": 207, "symmetry": "Bu (⊥ b)", "relative_intensity": 16, "raman_active": false, "kinetic_energy": "O 51%, Fe 29%, P 15%"}, {"frequency_cm-1": 215, "symmetry": "Bg", "relative_intensity": null, "raman_active": true, "kinetic_energy": "O 74%"}, {"frequency_cm-1": 216, "symmetry": "Au (∥ b)", "relative_intensity": 0, "raman_active": false, "kinetic_energy": "O 84%", "motion": "turns PO₄ groups"}, {"frequency_cm-1": 219, "symmetry": "Bu (⊥ b)", "relative_intensity": 6, "raman_active": false, "kinetic_energy": "O 51%, Fe 32%"}, {"frequency_cm-1": 228, "symmetry": "Au (∥ b)", "relative_intensity": 4, "raman_active": false, "kinetic_energy": "O 83%", "motion": "turns PO₄ groups"}, {"frequency_cm-1": 231, "symmetry": "Ag", "relative_intensity": null, "raman_active": true, "kinetic_energy": "Fe 53%, O 33%"}, {"frequency_cm-1": 244, "symmetry": "Bg", "relative_intensity": null, "raman_active": true, "kinetic_energy": "O 74%, Fe 25%"}, {"frequency_cm-1": 247, "symmetry": "Au (∥ b)", "relative_intensity": 28, "raman_active": false, "kinetic_energy": "O 61%, Fe 35%"}, {"frequency_cm-1": 250, "symmetry": "Au (∥ b)", "relative_intensity": 0, "raman_active": false, "kinetic_energy": "O 53%, Fe 35%"}, {"frequency_cm-1": 252, "symmetry": "Bg", "relative_intensity": null, "raman_active": true, "kinetic_energy": "O 82%"}, {"frequency_cm-1": 258, "symmetry": "Bu (⊥ b)", "relative_intensity": 3, "raman_active": false, "kinetic_energy": "Fe 84%"}, {"frequency_cm-1": 266, "symmetry": "Ag", "relative_intensity": null, "raman_active": true, "kinetic_energy": "O 72%, P 19%", "motion": "shifts PO₄ groups"}, {"frequency_cm-1": 279, "symmetry": "Bu (⊥ b)", "relative_intensity": 3, "raman_active": false, "kinetic_energy": "O 71%"}, {"frequency_cm-1": 281, "symmetry": "Ag", "relative_intensity": null, "raman_active": true, "kinetic_energy": "O 46%, Fe 39%, P 15%"}, {"frequency_cm-1": 287, "symmetry": "Ag", "relative_intensity": null, "raman_active": true, "kinetic_energy": "O 66%, P 19%", "motion": "shifts PO₄ groups"}, {"frequency_cm-1": 299, "symmetry": "Bu (⊥ b)", "relative_intensity": 14, "raman_active": false, "kinetic_energy": "O 54%, Fe 30%"}, {"frequency_cm-1": 307, "symmetry": "Bu (⊥ b)", "relative_intensity": 44, "raman_active": false, "kinetic_energy": "O 53%, Fe 41%"}, {"frequency_cm-1": 315, "symmetry": "Au (∥ b)", "relative_intensity": 10, "raman_active": false, "kinetic_energy": "O 82%", "motion": "turns PO₄ groups"}, {"frequency_cm-1": 316, "symmetry": "Ag", "relative_intensity": null, "raman_active": true, "kinetic_energy": "O 64%, Fe 27%"}, {"frequency_cm-1": 318, "symmetry": "Bg", "relative_intensity": null, "raman_active": true, "kinetic_energy": "O 85%", "motion": "turns PO₄ groups"}, {"frequency_cm-1": 318, "symmetry": "Bu (⊥ b)", "relative_intensity": 14, "raman_active": false, "kinetic_energy": "Fe 56%, O 40%"}, {"frequency_cm-1": 325, "symmetry": "Bu (⊥ b)", "relative_intensity": 23, "raman_active": false, "kinetic_energy": "O 62%, Fe 27%", "motion": "stretches Fe–O"}, {"frequency_cm-1": 329, "symmetry": "Ag", "relative_intensity": null, "raman_active": true, "kinetic_energy": "O 64%, Fe 33%", "motion": "stretches Fe–O"}, {"frequency_cm-1": 330, "symmetry": "Bu (⊥ b)", "relative_intensity": 9, "raman_active": false, "kinetic_energy": "Fe 47%, O 47%"}, {"frequency_cm-1": 333, "symmetry": "Ag", "relative_intensity": null, "raman_active": true, "kinetic_energy": "O 55%, Fe 40%"}, {"frequency_cm-1": 334, "symmetry": "Au (∥ b)", "relative_intensity": 17, "raman_active": false, "kinetic_energy": "O 90%", "motion": "bends PO₄ groups"}, {"frequency_cm-1": 344, "symmetry": "Bg", "relative_intensity": null, "raman_active": true, "kinetic_energy": "O 83%, Fe 16%"}, {"frequency_cm-1": 354, "symmetry": "Au (∥ b)", "relative_intensity": 2, "raman_active": false, "kinetic_energy": "O 96%", "motion": "bends PO₄ groups"}, {"frequency_cm-1": 361, "symmetry": "Au (∥ b)", "relative_intensity": 3, "raman_active": false, "kinetic_energy": "O 71%, Fe 24%", "motion": "stretches Fe–O"}, {"frequency_cm-1": 370, "symmetry": "Bg", "relative_intensity": null, "raman_active": true, "kinetic_energy": "O 80%, Fe 18%", "motion": "stretches Fe–O"}, {"frequency_cm-1": 371, "symmetry": "Bu (⊥ b)", "relative_intensity": 11, "raman_active": false, "kinetic_energy": "Fe 75%, O 23%"}, {"frequency_cm-1": 375, "symmetry": "Au (∥ b)", "relative_intensity": 66, "raman_active": false, "kinetic_energy": "O 84%, Fe 15%", "motion": "stretches Fe–O"}, {"frequency_cm-1": 377, "symmetry": "Bg", "relative_intensity": null, "raman_active": true, "kinetic_energy": "O 85%", "motion": "bends PO₄ groups"}, {"frequency_cm-1": 388, "symmetry": "Bg", "relative_intensity": null, "raman_active": true, "kinetic_energy": "O 85%"}, {"frequency_cm-1": 391, "symmetry": "Au (∥ b)", "relative_intensity": 0, "raman_active": false, "kinetic_energy": "O 86%", "motion": "stretches Fe–O"}, {"frequency_cm-1": 406, "symmetry": "Bg", "relative_intensity": null, "raman_active": true, "kinetic_energy": "O 98%", "motion": "bends PO₄ groups"}, {"frequency_cm-1": 412, "symmetry": "Au (∥ b)", "relative_intensity": 0, "raman_active": false, "kinetic_energy": "O 91%", "motion": "bends PO₄ groups"}, {"frequency_cm-1": 441, "symmetry": "Ag", "relative_intensity": null, "raman_active": true, "kinetic_energy": "O 95%", "motion": "bends PO₄ groups"}, {"frequency_cm-1": 445, "symmetry": "Bu (⊥ b)", "relative_intensity": 2, "raman_active": false, "kinetic_energy": "O 91%", "motion": "bends PO₄ groups"}, {"frequency_cm-1": 458, "symmetry": "Bg", "relative_intensity": null, "raman_active": true, "kinetic_energy": "O 89%", "motion": "stretches Fe–O"}, {"frequency_cm-1": 464, "symmetry": "Bu (⊥ b)", "relative_intensity": 4, "raman_active": false, "kinetic_energy": "O 92%", "motion": "bends PO₄ groups"}, {"frequency_cm-1": 485, "symmetry": "Ag", "relative_intensity": null, "raman_active": true, "kinetic_energy": "O 95%", "motion": "bends PO₄ groups"}, {"frequency_cm-1": 520, "symmetry": "Bu (⊥ b)", "relative_intensity": 5, "raman_active": false, "kinetic_energy": "O 83%", "motion": "bends PO₄ groups"}, {"frequency_cm-1": 521, "symmetry": "Ag", "relative_intensity": null, "raman_active": true, "kinetic_energy": "O 89%", "motion": "bends PO₄ groups"}, {"frequency_cm-1": 527, "symmetry": "Au (∥ b)", "relative_intensity": 3, "raman_active": false, "kinetic_energy": "O 63%, P 32%", "motion": "bends PO₄ groups"}, {"frequency_cm-1": 529, "symmetry": "Ag", "relative_intensity": null, "raman_active": true, "kinetic_energy": "O 72%, P 24%", "motion": "bends PO₄ groups"}, {"frequency_cm-1": 534, "symmetry": "Bu (⊥ b)", "relative_intensity": 10, "raman_active": false, "kinetic_energy": "O 84%", "motion": "bends PO₄ groups"}, {"frequency_cm-1": 539, "symmetry": "Bg", "relative_intensity": null, "raman_active": true, "kinetic_energy": "O 68%, P 27%", "motion": "bends PO₄ groups"}, {"frequency_cm-1": 551, "symmetry": "Bu (⊥ b)", "relative_intensity": 0, "raman_active": false, "kinetic_energy": "O 63%, P 32%", "motion": "bends PO₄ groups"}, {"frequency_cm-1": 553, "symmetry": "Ag", "relative_intensity": null, "raman_active": true, "kinetic_energy": "O 79%, P 19%", "motion": "bends PO₄ groups"}, {"frequency_cm-1": 564, "symmetry": "Au (∥ b)", "relative_intensity": 0, "raman_active": false, "kinetic_energy": "O 73%, P 23%", "motion": "bends PO₄ groups"}, {"frequency_cm-1": 570, "symmetry": "Bg", "relative_intensity": null, "raman_active": true, "kinetic_energy": "O 77%, P 20%", "motion": "bends PO₄ groups"}, {"frequency_cm-1": 577, "symmetry": "Bu (⊥ b)", "relative_intensity": 0, "raman_active": false, "kinetic_energy": "O 64%, P 30%", "motion": "bends PO₄ groups"}, {"frequency_cm-1": 590, "symmetry": "Ag", "relative_intensity": null, "raman_active": true, "kinetic_energy": "O 68%, P 27%", "motion": "bends PO₄ groups"}, {"frequency_cm-1": 593, "symmetry": "Bg", "relative_intensity": null, "raman_active": true, "kinetic_energy": "O 74%, P 26%", "motion": "bends PO₄ groups"}, {"frequency_cm-1": 597, "symmetry": "Bu (⊥ b)", "relative_intensity": 47, "raman_active": false, "kinetic_energy": "O 78%, P 18%", "motion": "stretches Fe–O"}, {"frequency_cm-1": 597, "symmetry": "Au (∥ b)", "relative_intensity": 6, "raman_active": false, "kinetic_energy": "O 70%, P 24%", "motion": "bends PO₄ groups"}, {"frequency_cm-1": 604, "symmetry": "Ag", "relative_intensity": null, "raman_active": true, "kinetic_energy": "O 74%, P 24%", "motion": "bends PO₄ groups"}, {"frequency_cm-1": 630, "symmetry": "Ag", "relative_intensity": null, "raman_active": true, "kinetic_energy": "O 69%, P 27%", "motion": "bends PO₄ groups"}, {"frequency_cm-1": 639, "symmetry": "Bu (⊥ b)", "relative_intensity": 12, "raman_active": false, "kinetic_energy": "O 72%, P 27%", "motion": "bends PO₄ groups"}, {"frequency_cm-1": 645, "symmetry": "Bu (⊥ b)", "relative_intensity": 15, "raman_active": false, "kinetic_energy": "O 72%, P 23%", "motion": "bends PO₄ groups"}, {"frequency_cm-1": 651, "symmetry": "Ag", "relative_intensity": null, "raman_active": true, "kinetic_energy": "O 72%, P 22%", "motion": "bends PO₄ groups"}, {"frequency_cm-1": 660, "symmetry": "Ag", "relative_intensity": null, "raman_active": true, "kinetic_energy": "O 83%", "motion": "stretches Fe–O"}, {"frequency_cm-1": 674, "symmetry": "Bu (⊥ b)", "relative_intensity": 4, "raman_active": false, "kinetic_energy": "O 79%", "motion": "bends PO₄ groups"}, {"frequency_cm-1": 931, "symmetry": "Bu (⊥ b)", "relative_intensity": 35, "raman_active": false, "kinetic_energy": "O 71%, P 29%", "motion": "stretches P–O"}, {"frequency_cm-1": 947, "symmetry": "Ag", "relative_intensity": null, "raman_active": true, "kinetic_energy": "O 72%, P 27%", "motion": "stretches P–O"}, {"frequency_cm-1": 968, "symmetry": "Bu (⊥ b)", "relative_intensity": 58, "raman_active": false, "kinetic_energy": "O 73%, P 27%", "motion": "stretches P–O"}, {"frequency_cm-1": 970, "symmetry": "Au (∥ b)", "relative_intensity": 77, "raman_active": false, "kinetic_energy": "O 60%, P 39%", "motion": "stretches P–O antisymmetrically"}, {"frequency_cm-1": 973, "symmetry": "Bg", "relative_intensity": null, "raman_active": true, "kinetic_energy": "O 60%, P 40%", "motion": "stretches P–O antisymmetrically"}, {"frequency_cm-1": 974, "symmetry": "Ag", "relative_intensity": null, "raman_active": true, "kinetic_energy": "O 85%", "motion": "stretches P–O"}, {"frequency_cm-1": 985, "symmetry": "Bu (⊥ b)", "relative_intensity": 18, "raman_active": false, "kinetic_energy": "O 94%", "motion": "stretches P–O"}, {"frequency_cm-1": 992, "symmetry": "Ag", "relative_intensity": null, "raman_active": true, "kinetic_energy": "O 86%", "motion": "stretches P–O"}, {"frequency_cm-1": 1000, "symmetry": "Bu (⊥ b)", "relative_intensity": 24, "raman_active": false, "kinetic_energy": "O 89%", "motion": "stretches P–O"}, {"frequency_cm-1": 1007, "symmetry": "Ag", "relative_intensity": null, "raman_active": true, "kinetic_energy": "O 70%, P 29%", "motion": "stretches P–O antisymmetrically"}, {"frequency_cm-1": 1017, "symmetry": "Ag", "relative_intensity": null, "raman_active": true, "kinetic_energy": "O 87%", "motion": "stretches P–O"}, {"frequency_cm-1": 1031, "symmetry": "Bu (⊥ b)", "relative_intensity": 17, "raman_active": false, "kinetic_energy": "O 87%", "motion": "stretches P–O"}, {"frequency_cm-1": 1036, "symmetry": "Bg", "relative_intensity": null, "raman_active": true, "kinetic_energy": "O 59%, P 41%", "motion": "stretches P–O antisymmetrically"}, {"frequency_cm-1": 1036, "symmetry": "Au (∥ b)", "relative_intensity": 26, "raman_active": false, "kinetic_energy": "O 59%, P 41%", "motion": "stretches P–O antisymmetrically"}, {"frequency_cm-1": 1038, "symmetry": "Ag", "relative_intensity": null, "raman_active": true, "kinetic_energy": "O 76%, P 23%", "motion": "stretches P–O"}, {"frequency_cm-1": 1039, "symmetry": "Au (∥ b)", "relative_intensity": 95, "raman_active": false, "kinetic_energy": "O 58%, P 42%", "motion": "stretches P–O antisymmetrically"}, {"frequency_cm-1": 1062, "symmetry": "Bg", "relative_intensity": null, "raman_active": true, "kinetic_energy": "O 59%, P 41%", "motion": "stretches P–O antisymmetrically"}, {"frequency_cm-1": 1062, "symmetry": "Bu (⊥ b)", "relative_intensity": 100, "raman_active": false, "kinetic_energy": "O 62%, P 38%", "motion": "stretches P–O antisymmetrically"}, {"frequency_cm-1": 1080, "symmetry": "Ag", "relative_intensity": null, "raman_active": true, "kinetic_energy": "O 63%, P 37%", "motion": "stretches P–O antisymmetrically"}, {"frequency_cm-1": 1083, "symmetry": "Bu (⊥ b)", "relative_intensity": 58, "raman_active": false, "kinetic_energy": "O 60%, P 40%", "motion": "stretches P–O antisymmetrically"}, {"frequency_cm-1": 1097, "symmetry": "Bu (⊥ b)", "relative_intensity": 2, "raman_active": false, "kinetic_energy": "O 64%, P 36%", "motion": "stretches P–O antisymmetrically"}, {"frequency_cm-1": 1105, "symmetry": "Ag", "relative_intensity": null, "raman_active": true, "kinetic_energy": "O 61%, P 39%", "motion": "stretches P–O antisymmetrically"}, {"frequency_cm-1": 1165, "symmetry": "Ag", "relative_intensity": null, "raman_active": true, "kinetic_energy": "O 63%, P 37%", "motion": "stretches P–O antisymmetrically"}, {"frequency_cm-1": 1175, "symmetry": "Bu (⊥ b)", "relative_intensity": 61, "raman_active": false, "kinetic_energy": "O 64%, P 36%", "motion": "stretches P–O antisymmetrically"}]}, "ground_state": {"method": "r²SCAN+U", "program": "dft", "energy_above_hull_meV_per_atom": 0, "magnetic_order": "ferrimagnetic", "kind_of_order_is_decided_in_this_method": false}, "notes_on_the_results": {"notes": ["The second strongest line, at 1039 cm⁻¹, is 95% as strong as the strongest, so a small error could make them change places.", "The Born charges, as means over directions and each element's atoms, are 2.62 for Sr, 3.77 for Fe, 3.95 for P and −1.98 for O. A line's dipole needn't follow from the mean Born charges, since their principal values run from 2.78 to 4.98 for Fe, from 3.17 to 4.78 for P and from −3.94 to −0.90 for O.", "The remaining notes are on the crystal's structure and ground state.", "The magnetic order is undecided, since the lowest states are too close to rank with confidence."]}, "run_times": {"this_property": ["r²SCAN+U finite-difference Γ-point phonons with their ground state (40 atoms, 36 k-points, spin-polarised): 2.5 h on 16 vCPUs (Intel Xeon).", "r²SCAN+U single point with Berry-phase polarisation, 74 runs (40 atoms, 60 k-points, spin-polarised): 2.9 to 9.7 min each on 16 vCPUs (AMD EPYC), summing to 6.9 h.", "HSE06 single point (40 atoms, 12 k-points, spin-polarised): 64 s on 16 vCPUs (AMD EPYC).", "HSE06 DFPT permittivity and Born charges with their ground state (40 atoms, 12 k-points, spin-polarised): 35 min on 32 vCPUs (AMD EPYC).", "Together these used 168 vCPU-hours."]}}